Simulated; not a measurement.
{"series": "Zn on the Si site of amorphous SiO₂ in a stack of amorphous SiO₂ on amorphous InGaZnO₄, by its depth at interface 1, amorphous InGaZnO₄ under amorphous SiO₂", "what_changes": "its depth, and with it the local bonds and strain, and the potential of any built-in field, which in a glass is an accident of this small cell", "about": "These values are gathered from the members' own records, and the series may have further members that aren't given here. A pair of members is compared in the methods that have both. The methods disagree on it if two put it in opposite orders, each by more than any stated margin, and it's otherwise too close to tell if one is within that margin. Signs are counted likewise. A percentage is null where the mean size is within the margin. Agreement between methods doesn't show that they're right.", "quantities": [{"quantity": "the level +2/+1, in eV over the valence edge of amorphous InGaZnO₄", "methods_and_checks": ["Plane-wave PAW DFT, with waves that fade out about a cutoff of 510 eV and end at 561, the one k-point (¼, ¼, ¼) and 0.01 eV of Gaussian smearing. The meta-GGA r²SCAN and the screened hybrid HSE06 each relaxed all the atoms, at a fixed lattice. Each cell is a periodic stack of 200 to 350 atoms or so, and a charge's images are corrected for in a model of layered dielectrics. Each charge has the lowest form that a search found near that site with the charge kept at the defect. Where a level lies outside the stack's gap, one of its charges is only metastable, and may lie several eV over a form that gives its carrier to the bands. A layer's band edges are calculated apart, in the same functional on a k-mesh, and lined up by the potential at its inner atoms. They are the bulk material's, and lack a thin layer's confinement, though a monolayer's are those of the lone sheet. A crystal's have r²SCAN's shift from spin–orbit coupling, which nothing else has, and a glass's lie in the tails of its bands. Against 10 measured levels of dangling bonds at Si and SiC under SiO₂, HSE06 was 0.58 eV off on average (28% of the gap). That failed our check, as it did no better between like cases than predicting no change. On Si its +1/0 levels were on average 0.31 eV too low (28%), and its 0/−1 levels 0.13 eV too high (12%). On SiC those of a C adatom over a second-layer C, which may not be the measured centre, were 2.01 eV too high (62%). Against 46 measured levels of main-group defects in bulk crystals, placed in the middle of such stacks' channels, HSE06 gave a value for 43, and was 0.13 eV off on average (7% of the gap). That missed our marks, but beat predicting no change between like cases. Against 24 measured levels of transition metals placed likewise, HSE06 was 0.18 eV off on average (13% of the gap). That passed our check. Against 9 measured levels in insulators, which are less surely assigned, HSE06 gave a value for 7, and was 0.54 eV off on average (8% of the insulator's calculated gap), mostly too low. That missed our marks, but beat predicting no change between like cases. Against 36 measured valence offsets at insulators, HSE06 was 0.73 eV off on average (36% of their size), mostly too low. That missed our marks, but beat predicting no change between like cases. HSE06's isotropic hyperfine couplings were a median of 22% from 9 measured ones. That missed our marks, but beat predicting no change between like cases."], "members": [{"member": "1.0 Å into the amorphous SiO₂ from interface 1, amorphous InGaZnO₄ under amorphous SiO₂ (at Si151, which was bonded to four O)", "note": "In HSE06 these atoms have left their sites in the clean stack, by up to 1.7 Å: in charge +2, In28 and O207; in charge +1, O207. The energies and levels of such a charge include that rearrangement. In charge +2 the atoms ended in different forms in HSE06 and r²SCAN, so part of their difference is one of structure. In HSE06's charge +2 and +1 the stack's own anions have bonded to each other (O196–O207), which takes two holes. A level that makes such a bond may be the stack's own, and the search reaches it beside only some defects. In HSE06's charge +2, +1, 0 and −2 the atoms that have moved or rebonded reach nearly or right across the cell, so that form may need its own periodic images. ", "HSE06": 1.09, "HISS": 1.48, "TASK": 0.48, "r²SCAN": 0.14}, {"member": "1.1 Å into the amorphous SiO₂ from interface 1, amorphous InGaZnO₄ under amorphous SiO₂ (at Si147, which was bonded to four O)", "note": "In HSE06 these atoms have left their sites in the clean stack, by up to 2.2 Å: in charge 0, Zn246, In30 and O176; in charge −1 and −2, Zn246 and In30. The energies and levels of such a charge include that rearrangement. In HSE06's charge 0, −1 and −2 the stack has rebonded well beyond the defect, and an atom over 5 Å away has moved by over 1 Å. Its energy and levels include that rearrangement. In HSE06's charge +2, +1 and 0 the stack's own anions have bonded to each other (O66–O209, O127–O202 and O176–O223), which takes two holes. A level that makes such a bond may be the stack's own, and the search reaches it beside only some defects. In HSE06's charge +2, +1, 0, −1 and −2 the atoms that have moved or rebonded reach nearly or right across the cell, so that form may need its own periodic images. ", "HSE06": 0.07, "HISS": 0.37, "TASK": -0.99}, {"member": "2.3 Å into the amorphous SiO₂ from interface 1, amorphous InGaZnO₄ under amorphous SiO₂ (at Si149, which was bonded to four O)", "note": "In HSE06 these atoms have left their sites in the clean stack, by up to 2.3 Å: in charge +2 and +1, Zn246; in charge 0, O107. The energies and levels of such a charge include that rearrangement. In HSE06's charge +2, +1 and 0 the stack's own anions have bonded to each other (O107–O194), which takes two holes. A level that makes such a bond may be the stack's own, and the search reaches it beside only some defects. In a cell of twice the area, charge +2, +1 and 0 relaxed to other bonds, which is part of its change there.", "HSE06": 0.9, "HISS": 1.29, "TASK": 0.28}], "agreement": {"margin": 0.05, "HISS against HSE06": {"on_each_member's_sign": {"agree": 3, "disagree": 0}, "on_each_pair's_order": {"agree": 3, "disagree": 0}, "mean_difference": 0.36, "mean_absolute_difference_as_percent_of_the_mean_size": 52.4, "mean_absolute_difference_in_changes_between_members_as_percent_of_their_mean_size": 8.8}, "TASK against HSE06": {"on_each_member's_sign": {"agree": 2, "disagree": 1}, "on_each_pair's_order": {"agree": 3, "disagree": 0}, "mean_difference": -0.763, "mean_absolute_difference_as_percent_of_the_mean_size": 111.2, "mean_absolute_difference_in_changes_between_members_as_percent_of_their_mean_size": 44.1}}}, {"quantity": "the level +1/0, in eV over the valence edge of amorphous InGaZnO₄", "methods_and_checks": ["Plane-wave PAW DFT, with waves that fade out about a cutoff of 510 eV and end at 561, the one k-point (¼, ¼, ¼) and 0.01 eV of Gaussian smearing. The meta-GGA r²SCAN and the screened hybrid HSE06 each relaxed all the atoms, at a fixed lattice. Each cell is a periodic stack of 200 to 350 atoms or so, and a charge's images are corrected for in a model of layered dielectrics. Each charge has the lowest form that a search found near that site with the charge kept at the defect. Where a level lies outside the stack's gap, one of its charges is only metastable, and may lie several eV over a form that gives its carrier to the bands. A layer's band edges are calculated apart, in the same functional on a k-mesh, and lined up by the potential at its inner atoms. They are the bulk material's, and lack a thin layer's confinement, though a monolayer's are those of the lone sheet. A crystal's have r²SCAN's shift from spin–orbit coupling, which nothing else has, and a glass's lie in the tails of its bands. Against 10 measured levels of dangling bonds at Si and SiC under SiO₂, HSE06 was 0.58 eV off on average (28% of the gap). That failed our check, as it did no better between like cases than predicting no change. On Si its +1/0 levels were on average 0.31 eV too low (28%), and its 0/−1 levels 0.13 eV too high (12%). On SiC those of a C adatom over a second-layer C, which may not be the measured centre, were 2.01 eV too high (62%). Against 46 measured levels of main-group defects in bulk crystals, placed in the middle of such stacks' channels, HSE06 gave a value for 43, and was 0.13 eV off on average (7% of the gap). That missed our marks, but beat predicting no change between like cases. Against 24 measured levels of transition metals placed likewise, HSE06 was 0.18 eV off on average (13% of the gap). That passed our check. Against 9 measured levels in insulators, which are less surely assigned, HSE06 gave a value for 7, and was 0.54 eV off on average (8% of the insulator's calculated gap), mostly too low. That missed our marks, but beat predicting no change between like cases. Against 36 measured valence offsets at insulators, HSE06 was 0.73 eV off on average (36% of their size), mostly too low. That missed our marks, but beat predicting no change between like cases. HSE06's isotropic hyperfine couplings were a median of 22% from 9 measured ones. That missed our marks, but beat predicting no change between like cases."], "members": [{"member": "1.0 Å into the amorphous SiO₂ from interface 1, amorphous InGaZnO₄ under amorphous SiO₂ (at Si151, which was bonded to four O)", "note": "In HSE06 these two charges are never the lowest together. In HSE06 these atoms have left their sites in the clean stack, by up to 1.7 Å: in charge +2, In28 and O207; in charge +1, O207. The energies and levels of such a charge include that rearrangement. In charge +2 the atoms ended in different forms in HSE06 and r²SCAN, so part of their difference is one of structure. In HSE06's charge +2 and +1 the stack's own anions have bonded to each other (O196–O207), which takes two holes. A level that makes such a bond may be the stack's own, and the search reaches it beside only some defects. In HSE06's charge +2, +1, 0 and −2 the atoms that have moved or rebonded reach nearly or right across the cell, so that form may need its own periodic images. ", "HSE06": 2.99, "HISS": 3.48, "TASK": 1.46, "r²SCAN": 1.17}, {"member": "1.1 Å into the amorphous SiO₂ from interface 1, amorphous InGaZnO₄ under amorphous SiO₂ (at Si147, which was bonded to four O)", "note": "In HSE06 these atoms have left their sites in the clean stack, by up to 2.2 Å: in charge 0, Zn246, In30 and O176; in charge −1 and −2, Zn246 and In30. The energies and levels of such a charge include that rearrangement. In HSE06's charge 0, −1 and −2 the stack has rebonded well beyond the defect, and an atom over 5 Å away has moved by over 1 Å. Its energy and levels include that rearrangement. In HSE06's charge +2, +1 and 0 the stack's own anions have bonded to each other (O66–O209, O127–O202 and O176–O223), which takes two holes. A level that makes such a bond may be the stack's own, and the search reaches it beside only some defects. In HSE06's charge +2, +1, 0, −1 and −2 the atoms that have moved or rebonded reach nearly or right across the cell, so that form may need its own periodic images. ", "HSE06": 0.64, "HISS": 0.89, "TASK": 0.24, "r²SCAN": -0.02}, {"member": "2.3 Å into the amorphous SiO₂ from interface 1, amorphous InGaZnO₄ under amorphous SiO₂ (at Si149, which was bonded to four O)", "note": "In HSE06 these atoms have left their sites in the clean stack, by up to 2.3 Å: in charge +2 and +1, Zn246; in charge 0, O107. The energies and levels of such a charge include that rearrangement. In HSE06's charge +2, +1 and 0 the stack's own anions have bonded to each other (O107–O194), which takes two holes. A level that makes such a bond may be the stack's own, and the search reaches it beside only some defects. In a cell of twice the area, charge +2, +1 and 0 relaxed to other bonds, which is part of its change there.", "HSE06": 1.39, "HISS": 1.81, "TASK": 0.64, "r²SCAN": 0.37}], "agreement": {"margin": 0.05, "HISS against HSE06": {"on_each_member's_sign": {"agree": 3, "disagree": 0}, "on_each_pair's_order": {"agree": 3, "disagree": 0}, "mean_difference": 0.387, "mean_absolute_difference_as_percent_of_the_mean_size": 23.1, "mean_absolute_difference_in_changes_between_members_as_percent_of_their_mean_size": 10.2}, "TASK against HSE06": {"on_each_member's_sign": {"agree": 3, "disagree": 0}, "on_each_pair's_order": {"agree": 3, "disagree": 0}, "mean_difference": -0.893, "mean_absolute_difference_as_percent_of_the_mean_size": 53.4, "mean_absolute_difference_in_changes_between_members_as_percent_of_their_mean_size": 48.1}, "r²SCAN against HSE06": {"on_each_member's_sign": {"agree": 2, "disagree": 0, "too_close_to_tell": 1}, "on_each_pair's_order": {"agree": 3, "disagree": 0}, "mean_difference": -1.17, "mean_absolute_difference_as_percent_of_the_mean_size": 69.7, "mean_absolute_difference_in_changes_between_members_as_percent_of_their_mean_size": 49.4}}}, {"quantity": "the level 0/−1, in eV over the valence edge of amorphous InGaZnO₄", "methods_and_checks": ["Plane-wave PAW DFT, with waves that fade out about a cutoff of 510 eV and end at 561, the one k-point (¼, ¼, ¼) and 0.01 eV of Gaussian smearing. The meta-GGA r²SCAN and the screened hybrid HSE06 each relaxed all the atoms, at a fixed lattice. Each cell is a periodic stack of 200 to 350 atoms or so, and a charge's images are corrected for in a model of layered dielectrics. Each charge has the lowest form that a search found near that site with the charge kept at the defect. Where a level lies outside the stack's gap, one of its charges is only metastable, and may lie several eV over a form that gives its carrier to the bands. A layer's band edges are calculated apart, in the same functional on a k-mesh, and lined up by the potential at its inner atoms. They are the bulk material's, and lack a thin layer's confinement, though a monolayer's are those of the lone sheet. A crystal's have r²SCAN's shift from spin–orbit coupling, which nothing else has, and a glass's lie in the tails of its bands. Against 10 measured levels of dangling bonds at Si and SiC under SiO₂, HSE06 was 0.58 eV off on average (28% of the gap). That failed our check, as it did no better between like cases than predicting no change. On Si its +1/0 levels were on average 0.31 eV too low (28%), and its 0/−1 levels 0.13 eV too high (12%). On SiC those of a C adatom over a second-layer C, which may not be the measured centre, were 2.01 eV too high (62%). Against 46 measured levels of main-group defects in bulk crystals, placed in the middle of such stacks' channels, HSE06 gave a value for 43, and was 0.13 eV off on average (7% of the gap). That missed our marks, but beat predicting no change between like cases. Against 24 measured levels of transition metals placed likewise, HSE06 was 0.18 eV off on average (13% of the gap). That passed our check. Against 9 measured levels in insulators, which are less surely assigned, HSE06 gave a value for 7, and was 0.54 eV off on average (8% of the insulator's calculated gap), mostly too low. That missed our marks, but beat predicting no change between like cases. Against 36 measured valence offsets at insulators, HSE06 was 0.73 eV off on average (36% of their size), mostly too low. That missed our marks, but beat predicting no change between like cases. HSE06's isotropic hyperfine couplings were a median of 22% from 9 measured ones. That missed our marks, but beat predicting no change between like cases."], "members": [{"member": "1.0 Å into the amorphous SiO₂ from interface 1, amorphous InGaZnO₄ under amorphous SiO₂ (at Si151, which was bonded to four O)", "note": "In HSE06 these two charges are never the lowest together. In HSE06 these atoms have left their sites in the clean stack, by up to 1.7 Å: in charge +2, In28 and O207; in charge +1, O207. The energies and levels of such a charge include that rearrangement. In charge +2 the atoms ended in different forms in HSE06 and r²SCAN, so part of their difference is one of structure. In HSE06's charge +2 and +1 the stack's own anions have bonded to each other (O196–O207), which takes two holes. A level that makes such a bond may be the stack's own, and the search reaches it beside only some defects. In HSE06's charge +2, +1, 0 and −2 the atoms that have moved or rebonded reach nearly or right across the cell, so that form may need its own periodic images. ", "HSE06": 0.63, "HISS": 1.03, "TASK": -0.23, "r²SCAN": 0.22}, {"member": "1.1 Å into the amorphous SiO₂ from interface 1, amorphous InGaZnO₄ under amorphous SiO₂ (at Si147, which was bonded to four O)", "note": "In HSE06 these two charges are never the lowest together. In HSE06 these atoms have left their sites in the clean stack, by up to 2.2 Å: in charge 0, Zn246, In30 and O176; in charge −1 and −2, Zn246 and In30. The energies and levels of such a charge include that rearrangement. In HSE06's charge 0, −1 and −2 the stack has rebonded well beyond the defect, and an atom over 5 Å away has moved by over 1 Å. Its energy and levels include that rearrangement. In HSE06's charge +2, +1 and 0 the stack's own anions have bonded to each other (O66–O209, O127–O202 and O176–O223), which takes two holes. A level that makes such a bond may be the stack's own, and the search reaches it beside only some defects. In HSE06's charge +2, +1, 0, −1 and −2 the atoms that have moved or rebonded reach nearly or right across the cell, so that form may need its own periodic images. ", "HSE06": 1.35, "HISS": 1.73, "TASK": -0.18, "r²SCAN": 0.06}, {"member": "2.3 Å into the amorphous SiO₂ from interface 1, amorphous InGaZnO₄ under amorphous SiO₂ (at Si149, which was bonded to four O)", "note": "In HSE06 these atoms have left their sites in the clean stack, by up to 2.3 Å: in charge +2 and +1, Zn246; in charge 0, O107. The energies and levels of such a charge include that rearrangement. In HSE06's charge +2, +1 and 0 the stack's own anions have bonded to each other (O107–O194), which takes two holes. A level that makes such a bond may be the stack's own, and the search reaches it beside only some defects. In a cell of twice the area, charge +2, +1 and 0 relaxed to other bonds, which is part of its change there.", "HSE06": 2.39, "HISS": 2.74, "TASK": 1.34, "r²SCAN": 1.35}, {"member": "5.3 Å into the amorphous SiO₂ from interface 1, amorphous InGaZnO₄ under amorphous SiO₂ (at Si159, which was bonded to four O)", "note": "In HSE06 these two charges are never the lowest together. In HSE06's charge 0 the stack's own anions have bonded to each other (O77–O80), which takes two holes. A level that makes such a bond may be the stack's own, and the search reaches it beside only some defects.", "HSE06": 2.55, "HISS": 3.26, "TASK": 0.96, "r²SCAN": 1.15}], "agreement": {"margin": 0.05, "HISS against HSE06": {"on_each_member's_sign": {"agree": 4, "disagree": 0}, "on_each_pair's_order": {"agree": 6, "disagree": 0}, "mean_difference": 0.46, "mean_absolute_difference_as_percent_of_the_mean_size": 26.6, "mean_absolute_difference_in_changes_between_members_as_percent_of_their_mean_size": 16.2}, "TASK against HSE06": {"on_each_member's_sign": {"agree": 2, "disagree": 2}, "on_each_pair's_order": {"agree": 4, "disagree": 1, "too_close_to_tell": 1}, "mean_difference": -1.26, "mean_absolute_difference_as_percent_of_the_mean_size": 72.7, "mean_absolute_difference_in_changes_between_members_as_percent_of_their_mean_size": 39.3}, "r²SCAN against HSE06": {"on_each_member's_sign": {"agree": 4, "disagree": 0}, "on_each_pair's_order": {"agree": 4, "disagree": 2}, "mean_difference": -1.03, "mean_absolute_difference_as_percent_of_the_mean_size": 59.8, "mean_absolute_difference_in_changes_between_members_as_percent_of_their_mean_size": 47.4}}}, {"quantity": "the level −1/−2, in eV over the valence edge of amorphous InGaZnO₄", "methods_and_checks": ["Plane-wave PAW DFT, with waves that fade out about a cutoff of 510 eV and end at 561, the one k-point (¼, ¼, ¼) and 0.01 eV of Gaussian smearing. The meta-GGA r²SCAN and the screened hybrid HSE06 each relaxed all the atoms, at a fixed lattice. Each cell is a periodic stack of 200 to 350 atoms or so, and a charge's images are corrected for in a model of layered dielectrics. Each charge has the lowest form that a search found near that site with the charge kept at the defect. Where a level lies outside the stack's gap, one of its charges is only metastable, and may lie several eV over a form that gives its carrier to the bands. A layer's band edges are calculated apart, in the same functional on a k-mesh, and lined up by the potential at its inner atoms. They are the bulk material's, and lack a thin layer's confinement, though a monolayer's are those of the lone sheet. A crystal's have r²SCAN's shift from spin–orbit coupling, which nothing else has, and a glass's lie in the tails of its bands. Against 10 measured levels of dangling bonds at Si and SiC under SiO₂, HSE06 was 0.58 eV off on average (28% of the gap). That failed our check, as it did no better between like cases than predicting no change. On Si its +1/0 levels were on average 0.31 eV too low (28%), and its 0/−1 levels 0.13 eV too high (12%). On SiC those of a C adatom over a second-layer C, which may not be the measured centre, were 2.01 eV too high (62%). Against 46 measured levels of main-group defects in bulk crystals, placed in the middle of such stacks' channels, HSE06 gave a value for 43, and was 0.13 eV off on average (7% of the gap). That missed our marks, but beat predicting no change between like cases. Against 24 measured levels of transition metals placed likewise, HSE06 was 0.18 eV off on average (13% of the gap). That passed our check. Against 9 measured levels in insulators, which are less surely assigned, HSE06 gave a value for 7, and was 0.54 eV off on average (8% of the insulator's calculated gap), mostly too low. That missed our marks, but beat predicting no change between like cases. Against 36 measured valence offsets at insulators, HSE06 was 0.73 eV off on average (36% of their size), mostly too low. That missed our marks, but beat predicting no change between like cases. HSE06's isotropic hyperfine couplings were a median of 22% from 9 measured ones. That missed our marks, but beat predicting no change between like cases."], "members": [{"member": "1.0 Å into the amorphous SiO₂ from interface 1, amorphous InGaZnO₄ under amorphous SiO₂ (at Si151, which was bonded to four O)", "note": "In HSE06 these two charges are never the lowest together. In HSE06 these atoms have left their sites in the clean stack, by up to 1.7 Å: in charge +2, In28 and O207; in charge +1, O207. The energies and levels of such a charge include that rearrangement. In charge +2 the atoms ended in different forms in HSE06 and r²SCAN, so part of their difference is one of structure. In HSE06's charge +2 and +1 the stack's own anions have bonded to each other (O196–O207), which takes two holes. A level that makes such a bond may be the stack's own, and the search reaches it beside only some defects. In HSE06's charge +2, +1, 0 and −2 the atoms that have moved or rebonded reach nearly or right across the cell, so that form may need its own periodic images. ", "HSE06": 1.2, "HISS": 1.69, "TASK": 0.3, "r²SCAN": 0.54}, {"member": "1.1 Å into the amorphous SiO₂ from interface 1, amorphous InGaZnO₄ under amorphous SiO₂ (at Si147, which was bonded to four O)", "note": "In HSE06 these two charges are never the lowest together. In HSE06 these atoms have left their sites in the clean stack, by up to 2.2 Å: in charge 0, Zn246, In30 and O176; in charge −1 and −2, Zn246 and In30. The energies and levels of such a charge include that rearrangement. In HSE06's charge 0, −1 and −2 the stack has rebonded well beyond the defect, and an atom over 5 Å away has moved by over 1 Å. Its energy and levels include that rearrangement. In HSE06's charge +2, +1 and 0 the stack's own anions have bonded to each other (O66–O209, O127–O202 and O176–O223), which takes two holes. A level that makes such a bond may be the stack's own, and the search reaches it beside only some defects. In HSE06's charge +2, +1, 0, −1 and −2 the atoms that have moved or rebonded reach nearly or right across the cell, so that form may need its own periodic images. ", "HSE06": 1.24, "HISS": 1.81, "TASK": 0.24, "r²SCAN": 0.54}, {"member": "2.3 Å into the amorphous SiO₂ from interface 1, amorphous InGaZnO₄ under amorphous SiO₂ (at Si149, which was bonded to four O)", "note": "In HSE06 these atoms have left their sites in the clean stack, by up to 2.3 Å: in charge +2 and +1, Zn246; in charge 0, O107. The energies and levels of such a charge include that rearrangement. In HSE06's charge +2, +1 and 0 the stack's own anions have bonded to each other (O107–O194), which takes two holes. A level that makes such a bond may be the stack's own, and the search reaches it beside only some defects. In a cell of twice the area, charge +2, +1 and 0 relaxed to other bonds, which is part of its change there.", "HSE06": 2.74, "HISS": 3.43, "TASK": 1.74, "r²SCAN": 1.76}, {"member": "5.3 Å into the amorphous SiO₂ from interface 1, amorphous InGaZnO₄ under amorphous SiO₂ (at Si159, which was bonded to four O)", "note": "In HSE06 these two charges are never the lowest together. In HSE06's charge 0 the stack's own anions have bonded to each other (O77–O80), which takes two holes. A level that makes such a bond may be the stack's own, and the search reaches it beside only some defects.", "HSE06": 2.5, "HISS": 2.9, "TASK": 1.72, "r²SCAN": 1.94}], "agreement": {"margin": 0.05, "HISS against HSE06": {"on_each_member's_sign": {"agree": 4, "disagree": 0}, "on_each_pair's_order": {"agree": 5, "disagree": 0, "too_close_to_tell": 1}, "mean_difference": 0.537, "mean_absolute_difference_as_percent_of_the_mean_size": 28.0, "mean_absolute_difference_in_changes_between_members_as_percent_of_their_mean_size": 16.2}, "TASK against HSE06": {"on_each_member's_sign": {"agree": 4, "disagree": 0}, "on_each_pair's_order": {"agree": 4, "disagree": 0, "too_close_to_tell": 2}, "mean_difference": -0.92, "mean_absolute_difference_as_percent_of_the_mean_size": 47.9, "mean_absolute_difference_in_changes_between_members_as_percent_of_their_mean_size": 12.9}, "r²SCAN against HSE06": {"on_each_member's_sign": {"agree": 4, "disagree": 0}, "on_each_pair's_order": {"agree": 4, "disagree": 1, "too_close_to_tell": 1}, "mean_difference": -0.725, "mean_absolute_difference_as_percent_of_the_mean_size": 37.8, "mean_absolute_difference_in_changes_between_members_as_percent_of_their_mean_size": 22.1}}}, {"quantity": "the formation energy of charge +2, in eV, with atoms exchanged with their elements and the Fermi level at the valence edge of amorphous InGaZnO₄", "methods_and_checks": ["Plane-wave PAW DFT, with waves that fade out about a cutoff of 510 eV and end at 561, the one k-point (¼, ¼, ¼) and 0.01 eV of Gaussian smearing. The meta-GGA r²SCAN and the screened hybrid HSE06 each relaxed all the atoms, at a fixed lattice. Each cell is a periodic stack of 200 to 350 atoms or so, and a charge's images are corrected for in a model of layered dielectrics. Each charge has the lowest form that a search found near that site with the charge kept at the defect. Where a level lies outside the stack's gap, one of its charges is only metastable, and may lie several eV over a form that gives its carrier to the bands. A layer's band edges are calculated apart, in the same functional on a k-mesh, and lined up by the potential at its inner atoms. They are the bulk material's, and lack a thin layer's confinement, though a monolayer's are those of the lone sheet. A crystal's have r²SCAN's shift from spin–orbit coupling, which nothing else has, and a glass's lie in the tails of its bands. Against 10 measured levels of dangling bonds at Si and SiC under SiO₂, HSE06 was 0.58 eV off on average (28% of the gap). That failed our check, as it did no better between like cases than predicting no change. On Si its +1/0 levels were on average 0.31 eV too low (28%), and its 0/−1 levels 0.13 eV too high (12%). On SiC those of a C adatom over a second-layer C, which may not be the measured centre, were 2.01 eV too high (62%). Against 46 measured levels of main-group defects in bulk crystals, placed in the middle of such stacks' channels, HSE06 gave a value for 43, and was 0.13 eV off on average (7% of the gap). That missed our marks, but beat predicting no change between like cases. Against 24 measured levels of transition metals placed likewise, HSE06 was 0.18 eV off on average (13% of the gap). That passed our check. Against 9 measured levels in insulators, which are less surely assigned, HSE06 gave a value for 7, and was 0.54 eV off on average (8% of the insulator's calculated gap), mostly too low. That missed our marks, but beat predicting no change between like cases. Against 36 measured valence offsets at insulators, HSE06 was 0.73 eV off on average (36% of their size), mostly too low. That missed our marks, but beat predicting no change between like cases. HSE06's isotropic hyperfine couplings were a median of 22% from 9 measured ones. That missed our marks, but beat predicting no change between like cases."], "members": [{"member": "1.0 Å into the amorphous SiO₂ from interface 1, amorphous InGaZnO₄ under amorphous SiO₂ (at Si151, which was bonded to four O)", "note": "In HSE06 these atoms have left their sites in the clean stack, by up to 1.7 Å: in charge +2, In28 and O207; in charge +1, O207. The energies and levels of such a charge include that rearrangement. In charge +2 the atoms ended in different forms in HSE06 and r²SCAN, so part of their difference is one of structure. In HSE06's charge +2 and +1 the stack's own anions have bonded to each other (O196–O207), which takes two holes. A level that makes such a bond may be the stack's own, and the search reaches it beside only some defects. In HSE06's charge +2, +1, 0 and −2 the atoms that have moved or rebonded reach nearly or right across the cell, so that form may need its own periodic images. ", "HSE06": 5.27, "HISS": 4.85, "r²SCAN": 7.3}, {"member": "1.1 Å into the amorphous SiO₂ from interface 1, amorphous InGaZnO₄ under amorphous SiO₂ (at Si147, which was bonded to four O)", "note": "In HSE06 these atoms have left their sites in the clean stack, by up to 2.2 Å: in charge 0, Zn246, In30 and O176; in charge −1 and −2, Zn246 and In30. The energies and levels of such a charge include that rearrangement. In HSE06's charge 0, −1 and −2 the stack has rebonded well beyond the defect, and an atom over 5 Å away has moved by over 1 Å. Its energy and levels include that rearrangement. In HSE06's charge +2, +1 and 0 the stack's own anions have bonded to each other (O66–O209, O127–O202 and O176–O223), which takes two holes. A level that makes such a bond may be the stack's own, and the search reaches it beside only some defects. In HSE06's charge +2, +1, 0, −1 and −2 the atoms that have moved or rebonded reach nearly or right across the cell, so that form may need its own periodic images. ", "HSE06": 6.9, "HISS": 6.57}, {"member": "2.3 Å into the amorphous SiO₂ from interface 1, amorphous InGaZnO₄ under amorphous SiO₂ (at Si149, which was bonded to four O)", "note": "In HSE06 these atoms have left their sites in the clean stack, by up to 2.3 Å: in charge +2 and +1, Zn246; in charge 0, O107. The energies and levels of such a charge include that rearrangement. In HSE06's charge +2, +1 and 0 the stack's own anions have bonded to each other (O107–O194), which takes two holes. A level that makes such a bond may be the stack's own, and the search reaches it beside only some defects. In a cell of twice the area, charge +2, +1 and 0 relaxed to other bonds, which is part of its change there.", "HSE06": 5.68, "HISS": 5.33}], "agreement": {"margin": 0.05, "all methods": {"on_each_member's_sign": {"agree": 3, "disagree": 0}, "on_each_pair's_order": {"agree": 3, "disagree": 0}}, "HISS against HSE06": {"on_each_member's_sign": {"agree": 3, "disagree": 0}, "on_each_pair's_order": {"agree": 3, "disagree": 0}, "mean_difference": -0.367, "mean_absolute_difference_as_percent_of_the_mean_size": 6.2, "mean_absolute_difference_in_changes_between_members_as_percent_of_their_mean_size": 5.5}}}, {"quantity": "the formation energy of charge +1, in eV, with atoms exchanged with their elements and the Fermi level at the valence edge of amorphous InGaZnO₄", "methods_and_checks": ["Plane-wave PAW DFT, with waves that fade out about a cutoff of 510 eV and end at 561, the one k-point (¼, ¼, ¼) and 0.01 eV of Gaussian smearing. The meta-GGA r²SCAN and the screened hybrid HSE06 each relaxed all the atoms, at a fixed lattice. Each cell is a periodic stack of 200 to 350 atoms or so, and a charge's images are corrected for in a model of layered dielectrics. Each charge has the lowest form that a search found near that site with the charge kept at the defect. Where a level lies outside the stack's gap, one of its charges is only metastable, and may lie several eV over a form that gives its carrier to the bands. A layer's band edges are calculated apart, in the same functional on a k-mesh, and lined up by the potential at its inner atoms. They are the bulk material's, and lack a thin layer's confinement, though a monolayer's are those of the lone sheet. A crystal's have r²SCAN's shift from spin–orbit coupling, which nothing else has, and a glass's lie in the tails of its bands. Against 10 measured levels of dangling bonds at Si and SiC under SiO₂, HSE06 was 0.58 eV off on average (28% of the gap). That failed our check, as it did no better between like cases than predicting no change. On Si its +1/0 levels were on average 0.31 eV too low (28%), and its 0/−1 levels 0.13 eV too high (12%). On SiC those of a C adatom over a second-layer C, which may not be the measured centre, were 2.01 eV too high (62%). Against 46 measured levels of main-group defects in bulk crystals, placed in the middle of such stacks' channels, HSE06 gave a value for 43, and was 0.13 eV off on average (7% of the gap). That missed our marks, but beat predicting no change between like cases. Against 24 measured levels of transition metals placed likewise, HSE06 was 0.18 eV off on average (13% of the gap). That passed our check. Against 9 measured levels in insulators, which are less surely assigned, HSE06 gave a value for 7, and was 0.54 eV off on average (8% of the insulator's calculated gap), mostly too low. That missed our marks, but beat predicting no change between like cases. Against 36 measured valence offsets at insulators, HSE06 was 0.73 eV off on average (36% of their size), mostly too low. That missed our marks, but beat predicting no change between like cases. HSE06's isotropic hyperfine couplings were a median of 22% from 9 measured ones. That missed our marks, but beat predicting no change between like cases."], "members": [{"member": "1.0 Å into the amorphous SiO₂ from interface 1, amorphous InGaZnO₄ under amorphous SiO₂ (at Si151, which was bonded to four O)", "note": "In HSE06 these atoms have left their sites in the clean stack, by up to 1.7 Å: in charge +2, In28 and O207; in charge +1, O207. The energies and levels of such a charge include that rearrangement. In charge +2 the atoms ended in different forms in HSE06 and r²SCAN, so part of their difference is one of structure. In HSE06's charge +2 and +1 the stack's own anions have bonded to each other (O196–O207), which takes two holes. A level that makes such a bond may be the stack's own, and the search reaches it beside only some defects. In HSE06's charge +2, +1, 0 and −2 the atoms that have moved or rebonded reach nearly or right across the cell, so that form may need its own periodic images. ", "HSE06": 6.37, "HISS": 6.33, "r²SCAN": 7.44}, {"member": "1.1 Å into the amorphous SiO₂ from interface 1, amorphous InGaZnO₄ under amorphous SiO₂ (at Si147, which was bonded to four O)", "note": "In HSE06 these atoms have left their sites in the clean stack, by up to 2.2 Å: in charge 0, Zn246, In30 and O176; in charge −1 and −2, Zn246 and In30. The energies and levels of such a charge include that rearrangement. In HSE06's charge 0, −1 and −2 the stack has rebonded well beyond the defect, and an atom over 5 Å away has moved by over 1 Å. Its energy and levels include that rearrangement. In HSE06's charge +2, +1 and 0 the stack's own anions have bonded to each other (O66–O209, O127–O202 and O176–O223), which takes two holes. A level that makes such a bond may be the stack's own, and the search reaches it beside only some defects. In HSE06's charge +2, +1, 0, −1 and −2 the atoms that have moved or rebonded reach nearly or right across the cell, so that form may need its own periodic images. ", "HSE06": 6.96, "HISS": 6.94, "r²SCAN": 7.78}, {"member": "2.3 Å into the amorphous SiO₂ from interface 1, amorphous InGaZnO₄ under amorphous SiO₂ (at Si149, which was bonded to four O)", "note": "In HSE06 these atoms have left their sites in the clean stack, by up to 2.3 Å: in charge +2 and +1, Zn246; in charge 0, O107. The energies and levels of such a charge include that rearrangement. In HSE06's charge +2, +1 and 0 the stack's own anions have bonded to each other (O107–O194), which takes two holes. A level that makes such a bond may be the stack's own, and the search reaches it beside only some defects. In a cell of twice the area, charge +2, +1 and 0 relaxed to other bonds, which is part of its change there.", "HSE06": 6.58, "HISS": 6.63, "r²SCAN": 7.59}], "agreement": {"margin": 0.05, "all methods": {"on_each_member's_sign": {"agree": 3, "disagree": 0}, "on_each_pair's_order": {"agree": 3, "disagree": 0}}, "HISS against HSE06": {"on_each_member's_sign": {"agree": 3, "disagree": 0}, "on_each_pair's_order": {"agree": 3, "disagree": 0}, "mean_difference": -0.00333, "mean_absolute_difference_as_percent_of_the_mean_size": 0.6, "mean_absolute_difference_in_changes_between_members_as_percent_of_their_mean_size": 15.3}, "r²SCAN against HSE06": {"on_each_member's_sign": {"agree": 3, "disagree": 0}, "on_each_pair's_order": {"agree": 3, "disagree": 0}, "mean_difference": 0.967, "mean_absolute_difference_as_percent_of_the_mean_size": 14.6, "mean_absolute_difference_in_changes_between_members_as_percent_of_their_mean_size": 42.4}}}, {"quantity": "the formation energy of charge 0, in eV, with atoms exchanged with their elements", "methods_and_checks": ["Plane-wave PAW DFT, with waves that fade out about a cutoff of 510 eV and end at 561, the one k-point (¼, ¼, ¼) and 0.01 eV of Gaussian smearing. The meta-GGA r²SCAN and the screened hybrid HSE06 each relaxed all the atoms, at a fixed lattice. Each cell is a periodic stack of 200 to 350 atoms or so, and a charge's images are corrected for in a model of layered dielectrics. Each charge has the lowest form that a search found near that site with the charge kept at the defect. Where a level lies outside the stack's gap, one of its charges is only metastable, and may lie several eV over a form that gives its carrier to the bands. A layer's band edges are calculated apart, in the same functional on a k-mesh, and lined up by the potential at its inner atoms. They are the bulk material's, and lack a thin layer's confinement, though a monolayer's are those of the lone sheet. A crystal's have r²SCAN's shift from spin–orbit coupling, which nothing else has, and a glass's lie in the tails of its bands. Against 10 measured levels of dangling bonds at Si and SiC under SiO₂, HSE06 was 0.58 eV off on average (28% of the gap). That failed our check, as it did no better between like cases than predicting no change. On Si its +1/0 levels were on average 0.31 eV too low (28%), and its 0/−1 levels 0.13 eV too high (12%). On SiC those of a C adatom over a second-layer C, which may not be the measured centre, were 2.01 eV too high (62%). Against 46 measured levels of main-group defects in bulk crystals, placed in the middle of such stacks' channels, HSE06 gave a value for 43, and was 0.13 eV off on average (7% of the gap). That missed our marks, but beat predicting no change between like cases. Against 24 measured levels of transition metals placed likewise, HSE06 was 0.18 eV off on average (13% of the gap). That passed our check. Against 9 measured levels in insulators, which are less surely assigned, HSE06 gave a value for 7, and was 0.54 eV off on average (8% of the insulator's calculated gap), mostly too low. That missed our marks, but beat predicting no change between like cases. Against 36 measured valence offsets at insulators, HSE06 was 0.73 eV off on average (36% of their size), mostly too low. That missed our marks, but beat predicting no change between like cases. HSE06's isotropic hyperfine couplings were a median of 22% from 9 measured ones. That missed our marks, but beat predicting no change between like cases."], "members": [{"member": "1.0 Å into the amorphous SiO₂ from interface 1, amorphous InGaZnO₄ under amorphous SiO₂ (at Si151, which was bonded to four O)", "note": "In HSE06 these atoms have left their sites in the clean stack, by up to 1.7 Å: in charge +2, In28 and O207; in charge +1, O207. The energies and levels of such a charge include that rearrangement. In charge +2 the atoms ended in different forms in HSE06 and r²SCAN, so part of their difference is one of structure. In HSE06's charge +2 and +1 the stack's own anions have bonded to each other (O196–O207), which takes two holes. A level that makes such a bond may be the stack's own, and the search reaches it beside only some defects. In HSE06's charge +2, +1, 0 and −2 the atoms that have moved or rebonded reach nearly or right across the cell, so that form may need its own periodic images. ", "HSE06": 9.35, "HISS": 9.8, "r²SCAN": 8.61}, {"member": "1.1 Å into the amorphous SiO₂ from interface 1, amorphous InGaZnO₄ under amorphous SiO₂ (at Si147, which was bonded to four O)", "note": "In HSE06 these atoms have left their sites in the clean stack, by up to 2.2 Å: in charge 0, Zn246, In30 and O176; in charge −1 and −2, Zn246 and In30. The energies and levels of such a charge include that rearrangement. In HSE06's charge 0, −1 and −2 the stack has rebonded well beyond the defect, and an atom over 5 Å away has moved by over 1 Å. Its energy and levels include that rearrangement. In HSE06's charge +2, +1 and 0 the stack's own anions have bonded to each other (O66–O209, O127–O202 and O176–O223), which takes two holes. A level that makes such a bond may be the stack's own, and the search reaches it beside only some defects. In HSE06's charge +2, +1, 0, −1 and −2 the atoms that have moved or rebonded reach nearly or right across the cell, so that form may need its own periodic images. ", "HSE06": 7.6, "HISS": 7.83, "r²SCAN": 7.76}, {"member": "2.3 Å into the amorphous SiO₂ from interface 1, amorphous InGaZnO₄ under amorphous SiO₂ (at Si149, which was bonded to four O)", "note": "In HSE06 these atoms have left their sites in the clean stack, by up to 2.3 Å: in charge +2 and +1, Zn246; in charge 0, O107. The energies and levels of such a charge include that rearrangement. In HSE06's charge +2, +1 and 0 the stack's own anions have bonded to each other (O107–O194), which takes two holes. A level that makes such a bond may be the stack's own, and the search reaches it beside only some defects. In a cell of twice the area, charge +2, +1 and 0 relaxed to other bonds, which is part of its change there.", "HSE06": 7.97, "HISS": 8.43, "r²SCAN": 7.96}, {"member": "5.3 Å into the amorphous SiO₂ from interface 1, amorphous InGaZnO₄ under amorphous SiO₂ (at Si159, which was bonded to four O)", "note": "In HSE06's charge 0 the stack's own anions have bonded to each other (O77–O80), which takes two holes. A level that makes such a bond may be the stack's own, and the search reaches it beside only some defects.", "HSE06": 8.8, "HISS": 9.25, "r²SCAN": 8.89}], "agreement": {"margin": 0.05, "all methods": {"on_each_member's_sign": {"agree": 4, "disagree": 0}, "on_each_pair's_order": {"agree": 5, "disagree": 1}}, "HISS against HSE06": {"on_each_member's_sign": {"agree": 4, "disagree": 0}, "on_each_pair's_order": {"agree": 6, "disagree": 0}, "mean_difference": 0.398, "mean_absolute_difference_as_percent_of_the_mean_size": 4.7, "mean_absolute_difference_in_changes_between_members_as_percent_of_their_mean_size": 11.3}, "r²SCAN against HSE06": {"on_each_member's_sign": {"agree": 4, "disagree": 0}, "on_each_pair's_order": {"agree": 5, "disagree": 1}, "mean_difference": -0.125, "mean_absolute_difference_as_percent_of_the_mean_size": 3.0, "mean_absolute_difference_in_changes_between_members_as_percent_of_their_mean_size": 46.1}}}, {"quantity": "the formation energy of charge −1, in eV, with atoms exchanged with their elements and the Fermi level at the valence edge of amorphous InGaZnO₄", "methods_and_checks": ["Plane-wave PAW DFT, with waves that fade out about a cutoff of 510 eV and end at 561, the one k-point (¼, ¼, ¼) and 0.01 eV of Gaussian smearing. The meta-GGA r²SCAN and the screened hybrid HSE06 each relaxed all the atoms, at a fixed lattice. Each cell is a periodic stack of 200 to 350 atoms or so, and a charge's images are corrected for in a model of layered dielectrics. Each charge has the lowest form that a search found near that site with the charge kept at the defect. Where a level lies outside the stack's gap, one of its charges is only metastable, and may lie several eV over a form that gives its carrier to the bands. A layer's band edges are calculated apart, in the same functional on a k-mesh, and lined up by the potential at its inner atoms. They are the bulk material's, and lack a thin layer's confinement, though a monolayer's are those of the lone sheet. A crystal's have r²SCAN's shift from spin–orbit coupling, which nothing else has, and a glass's lie in the tails of its bands. Against 10 measured levels of dangling bonds at Si and SiC under SiO₂, HSE06 was 0.58 eV off on average (28% of the gap). That failed our check, as it did no better between like cases than predicting no change. On Si its +1/0 levels were on average 0.31 eV too low (28%), and its 0/−1 levels 0.13 eV too high (12%). On SiC those of a C adatom over a second-layer C, which may not be the measured centre, were 2.01 eV too high (62%). Against 46 measured levels of main-group defects in bulk crystals, placed in the middle of such stacks' channels, HSE06 gave a value for 43, and was 0.13 eV off on average (7% of the gap). That missed our marks, but beat predicting no change between like cases. Against 24 measured levels of transition metals placed likewise, HSE06 was 0.18 eV off on average (13% of the gap). That passed our check. Against 9 measured levels in insulators, which are less surely assigned, HSE06 gave a value for 7, and was 0.54 eV off on average (8% of the insulator's calculated gap), mostly too low. That missed our marks, but beat predicting no change between like cases. Against 36 measured valence offsets at insulators, HSE06 was 0.73 eV off on average (36% of their size), mostly too low. That missed our marks, but beat predicting no change between like cases. HSE06's isotropic hyperfine couplings were a median of 22% from 9 measured ones. That missed our marks, but beat predicting no change between like cases."], "members": [{"member": "1.0 Å into the amorphous SiO₂ from interface 1, amorphous InGaZnO₄ under amorphous SiO₂ (at Si151, which was bonded to four O)", "note": "In HSE06 these atoms have left their sites in the clean stack, by up to 1.7 Å: in charge +2, In28 and O207; in charge +1, O207. The energies and levels of such a charge include that rearrangement. In charge +2 the atoms ended in different forms in HSE06 and r²SCAN, so part of their difference is one of structure. In HSE06's charge +2 and +1 the stack's own anions have bonded to each other (O196–O207), which takes two holes. A level that makes such a bond may be the stack's own, and the search reaches it beside only some defects. In HSE06's charge +2, +1, 0 and −2 the atoms that have moved or rebonded reach nearly or right across the cell, so that form may need its own periodic images. ", "HSE06": 9.98, "HISS": 10.84, "r²SCAN": 8.83}, {"member": "1.1 Å into the amorphous SiO₂ from interface 1, amorphous InGaZnO₄ under amorphous SiO₂ (at Si147, which was bonded to four O)", "note": "In HSE06 these atoms have left their sites in the clean stack, by up to 2.2 Å: in charge 0, Zn246, In30 and O176; in charge −1 and −2, Zn246 and In30. The energies and levels of such a charge include that rearrangement. In HSE06's charge 0, −1 and −2 the stack has rebonded well beyond the defect, and an atom over 5 Å away has moved by over 1 Å. Its energy and levels include that rearrangement. In HSE06's charge +2, +1 and 0 the stack's own anions have bonded to each other (O66–O209, O127–O202 and O176–O223), which takes two holes. A level that makes such a bond may be the stack's own, and the search reaches it beside only some defects. In HSE06's charge +2, +1, 0, −1 and −2 the atoms that have moved or rebonded reach nearly or right across the cell, so that form may need its own periodic images. ", "HSE06": 8.96, "HISS": 9.56, "r²SCAN": 7.82}, {"member": "2.3 Å into the amorphous SiO₂ from interface 1, amorphous InGaZnO₄ under amorphous SiO₂ (at Si149, which was bonded to four O)", "note": "In HSE06 these atoms have left their sites in the clean stack, by up to 2.3 Å: in charge +2 and +1, Zn246; in charge 0, O107. The energies and levels of such a charge include that rearrangement. In HSE06's charge +2, +1 and 0 the stack's own anions have bonded to each other (O107–O194), which takes two holes. A level that makes such a bond may be the stack's own, and the search reaches it beside only some defects. In a cell of twice the area, charge +2, +1 and 0 relaxed to other bonds, which is part of its change there.", "HSE06": 10.36, "HISS": 11.17, "r²SCAN": 9.3}, {"member": "5.3 Å into the amorphous SiO₂ from interface 1, amorphous InGaZnO₄ under amorphous SiO₂ (at Si159, which was bonded to four O)", "note": "In HSE06's charge 0 the stack's own anions have bonded to each other (O77–O80), which takes two holes. A level that makes such a bond may be the stack's own, and the search reaches it beside only some defects.", "HSE06": 11.36, "HISS": 12.51, "r²SCAN": 10.05}], "agreement": {"margin": 0.05, "all methods": {"on_each_member's_sign": {"agree": 4, "disagree": 0}, "on_each_pair's_order": {"agree": 6, "disagree": 0}}, "HISS against HSE06": {"on_each_member's_sign": {"agree": 4, "disagree": 0}, "on_each_pair's_order": {"agree": 6, "disagree": 0}, "mean_difference": 0.855, "mean_absolute_difference_as_percent_of_the_mean_size": 8.4, "mean_absolute_difference_in_changes_between_members_as_percent_of_their_mean_size": 22.4}, "r²SCAN against HSE06": {"on_each_member's_sign": {"agree": 4, "disagree": 0}, "on_each_pair's_order": {"agree": 6, "disagree": 0}, "mean_difference": -1.16, "mean_absolute_difference_as_percent_of_the_mean_size": 11.5, "mean_absolute_difference_in_changes_between_members_as_percent_of_their_mean_size": 10.0}}}, {"quantity": "the formation energy of charge −2, in eV, with atoms exchanged with their elements and the Fermi level at the valence edge of amorphous InGaZnO₄", "methods_and_checks": ["Plane-wave PAW DFT, with waves that fade out about a cutoff of 510 eV and end at 561, the one k-point (¼, ¼, ¼) and 0.01 eV of Gaussian smearing. The meta-GGA r²SCAN and the screened hybrid HSE06 each relaxed all the atoms, at a fixed lattice. Each cell is a periodic stack of 200 to 350 atoms or so, and a charge's images are corrected for in a model of layered dielectrics. Each charge has the lowest form that a search found near that site with the charge kept at the defect. Where a level lies outside the stack's gap, one of its charges is only metastable, and may lie several eV over a form that gives its carrier to the bands. A layer's band edges are calculated apart, in the same functional on a k-mesh, and lined up by the potential at its inner atoms. They are the bulk material's, and lack a thin layer's confinement, though a monolayer's are those of the lone sheet. A crystal's have r²SCAN's shift from spin–orbit coupling, which nothing else has, and a glass's lie in the tails of its bands. Against 10 measured levels of dangling bonds at Si and SiC under SiO₂, HSE06 was 0.58 eV off on average (28% of the gap). That failed our check, as it did no better between like cases than predicting no change. On Si its +1/0 levels were on average 0.31 eV too low (28%), and its 0/−1 levels 0.13 eV too high (12%). On SiC those of a C adatom over a second-layer C, which may not be the measured centre, were 2.01 eV too high (62%). Against 46 measured levels of main-group defects in bulk crystals, placed in the middle of such stacks' channels, HSE06 gave a value for 43, and was 0.13 eV off on average (7% of the gap). That missed our marks, but beat predicting no change between like cases. Against 24 measured levels of transition metals placed likewise, HSE06 was 0.18 eV off on average (13% of the gap). That passed our check. Against 9 measured levels in insulators, which are less surely assigned, HSE06 gave a value for 7, and was 0.54 eV off on average (8% of the insulator's calculated gap), mostly too low. That missed our marks, but beat predicting no change between like cases. Against 36 measured valence offsets at insulators, HSE06 was 0.73 eV off on average (36% of their size), mostly too low. That missed our marks, but beat predicting no change between like cases. HSE06's isotropic hyperfine couplings were a median of 22% from 9 measured ones. That missed our marks, but beat predicting no change between like cases."], "members": [{"member": "1.0 Å into the amorphous SiO₂ from interface 1, amorphous InGaZnO₄ under amorphous SiO₂ (at Si151, which was bonded to four O)", "note": "In HSE06 these atoms have left their sites in the clean stack, by up to 1.7 Å: in charge +2, In28 and O207; in charge +1, O207. The energies and levels of such a charge include that rearrangement. In charge +2 the atoms ended in different forms in HSE06 and r²SCAN, so part of their difference is one of structure. In HSE06's charge +2 and +1 the stack's own anions have bonded to each other (O196–O207), which takes two holes. A level that makes such a bond may be the stack's own, and the search reaches it beside only some defects. In HSE06's charge +2, +1, 0 and −2 the atoms that have moved or rebonded reach nearly or right across the cell, so that form may need its own periodic images. ", "HSE06": 11.18, "HISS": 12.53, "r²SCAN": 9.37}, {"member": "1.1 Å into the amorphous SiO₂ from interface 1, amorphous InGaZnO₄ under amorphous SiO₂ (at Si147, which was bonded to four O)", "note": "In HSE06 these atoms have left their sites in the clean stack, by up to 2.2 Å: in charge 0, Zn246, In30 and O176; in charge −1 and −2, Zn246 and In30. The energies and levels of such a charge include that rearrangement. In HSE06's charge 0, −1 and −2 the stack has rebonded well beyond the defect, and an atom over 5 Å away has moved by over 1 Å. Its energy and levels include that rearrangement. In HSE06's charge +2, +1 and 0 the stack's own anions have bonded to each other (O66–O209, O127–O202 and O176–O223), which takes two holes. A level that makes such a bond may be the stack's own, and the search reaches it beside only some defects. In HSE06's charge +2, +1, 0, −1 and −2 the atoms that have moved or rebonded reach nearly or right across the cell, so that form may need its own periodic images. ", "HSE06": 10.19, "HISS": 11.37, "r²SCAN": 8.36}, {"member": "2.3 Å into the amorphous SiO₂ from interface 1, amorphous InGaZnO₄ under amorphous SiO₂ (at Si149, which was bonded to four O)", "note": "In HSE06 these atoms have left their sites in the clean stack, by up to 2.3 Å: in charge +2 and +1, Zn246; in charge 0, O107. The energies and levels of such a charge include that rearrangement. In HSE06's charge +2, +1 and 0 the stack's own anions have bonded to each other (O107–O194), which takes two holes. A level that makes such a bond may be the stack's own, and the search reaches it beside only some defects. In a cell of twice the area, charge +2, +1 and 0 relaxed to other bonds, which is part of its change there.", "HSE06": 13.1, "HISS": 14.6, "r²SCAN": 11.06}, {"member": "5.3 Å into the amorphous SiO₂ from interface 1, amorphous InGaZnO₄ under amorphous SiO₂ (at Si159, which was bonded to four O)", "note": "In HSE06's charge 0 the stack's own anions have bonded to each other (O77–O80), which takes two holes. A level that makes such a bond may be the stack's own, and the search reaches it beside only some defects.", "HSE06": 13.86, "HISS": 15.41, "r²SCAN": 11.98}], "agreement": {"margin": 0.05, "all methods": {"on_each_member's_sign": {"agree": 4, "disagree": 0}, "on_each_pair's_order": {"agree": 6, "disagree": 0}}, "HISS against HSE06": {"on_each_member's_sign": {"agree": 4, "disagree": 0}, "on_each_pair's_order": {"agree": 6, "disagree": 0}, "mean_difference": 1.4, "mean_absolute_difference_as_percent_of_the_mean_size": 11.5, "mean_absolute_difference_in_changes_between_members_as_percent_of_their_mean_size": 9.7}, "r²SCAN against HSE06": {"on_each_member's_sign": {"agree": 4, "disagree": 0}, "on_each_pair's_order": {"agree": 6, "disagree": 0}, "mean_difference": -1.89, "mean_absolute_difference_as_percent_of_the_mean_size": 15.6, "mean_absolute_difference_in_changes_between_members_as_percent_of_their_mean_size": 5.7}}}, {"quantity": "the level 0/−2, in eV over the valence edge of amorphous InGaZnO₄", "methods_and_checks": ["Plane-wave PAW DFT, with waves that fade out about a cutoff of 510 eV and end at 561, the one k-point (¼, ¼, ¼) and 0.01 eV of Gaussian smearing. The meta-GGA r²SCAN and the screened hybrid HSE06 each relaxed all the atoms, at a fixed lattice. Each cell is a periodic stack of 200 to 350 atoms or so, and a charge's images are corrected for in a model of layered dielectrics. Each charge has the lowest form that a search found near that site with the charge kept at the defect. Where a level lies outside the stack's gap, one of its charges is only metastable, and may lie several eV over a form that gives its carrier to the bands. A layer's band edges are calculated apart, in the same functional on a k-mesh, and lined up by the potential at its inner atoms. They are the bulk material's, and lack a thin layer's confinement, though a monolayer's are those of the lone sheet. A crystal's have r²SCAN's shift from spin–orbit coupling, which nothing else has, and a glass's lie in the tails of its bands. Against 10 measured levels of dangling bonds at Si and SiC under SiO₂, HSE06 was 0.58 eV off on average (28% of the gap). That failed our check, as it did no better between like cases than predicting no change. On Si its +1/0 levels were on average 0.31 eV too low (28%), and its 0/−1 levels 0.13 eV too high (12%). On SiC those of a C adatom over a second-layer C, which may not be the measured centre, were 2.01 eV too high (62%). Against 46 measured levels of main-group defects in bulk crystals, placed in the middle of such stacks' channels, HSE06 gave a value for 43, and was 0.13 eV off on average (7% of the gap). That missed our marks, but beat predicting no change between like cases. Against 24 measured levels of transition metals placed likewise, HSE06 was 0.18 eV off on average (13% of the gap). That passed our check. Against 9 measured levels in insulators, which are less surely assigned, HSE06 gave a value for 7, and was 0.54 eV off on average (8% of the insulator's calculated gap), mostly too low. That missed our marks, but beat predicting no change between like cases. Against 36 measured valence offsets at insulators, HSE06 was 0.73 eV off on average (36% of their size), mostly too low. That missed our marks, but beat predicting no change between like cases. HSE06's isotropic hyperfine couplings were a median of 22% from 9 measured ones. That missed our marks, but beat predicting no change between like cases."], "members": [{"member": "1.1 Å into the amorphous SiO₂ from interface 1, amorphous InGaZnO₄ under amorphous SiO₂ (at Si147, which was bonded to four O)", "note": "In HSE06 these atoms have left their sites in the clean stack, by up to 2.2 Å: in charge 0, Zn246, In30 and O176; in charge −1 and −2, Zn246 and In30. The energies and levels of such a charge include that rearrangement. In HSE06's charge 0, −1 and −2 the stack has rebonded well beyond the defect, and an atom over 5 Å away has moved by over 1 Å. Its energy and levels include that rearrangement. In HSE06's charge +2, +1 and 0 the stack's own anions have bonded to each other (O66–O209, O127–O202 and O176–O223), which takes two holes. A level that makes such a bond may be the stack's own, and the search reaches it beside only some defects. In HSE06's charge +2, +1, 0, −1 and −2 the atoms that have moved or rebonded reach nearly or right across the cell, so that form may need its own periodic images. ", "HSE06": 1.3, "HISS": 1.77, "TASK": 0.03, "r²SCAN": 0.3}, {"member": "5.3 Å into the amorphous SiO₂ from interface 1, amorphous InGaZnO₄ under amorphous SiO₂ (at Si159, which was bonded to four O)", "note": "In HSE06's charge 0 the stack's own anions have bonded to each other (O77–O80), which takes two holes. A level that makes such a bond may be the stack's own, and the search reaches it beside only some defects.", "HSE06": 2.53, "HISS": 3.08, "TASK": 1.34, "r²SCAN": 1.55}], "agreement": {"margin": 0.05, "HISS against HSE06": {"on_each_member's_sign": {"agree": 2, "disagree": 0}, "on_each_pair's_order": {"agree": 1, "disagree": 0}, "mean_difference": 0.51, "mean_absolute_difference_as_percent_of_the_mean_size": 26.6, "mean_absolute_difference_in_changes_between_members_as_percent_of_their_mean_size": 6.5}, "TASK against HSE06": {"on_each_member's_sign": {"agree": 1, "disagree": 0, "too_close_to_tell": 1}, "on_each_pair's_order": {"agree": 1, "disagree": 0}, "mean_difference": -1.23, "mean_absolute_difference_as_percent_of_the_mean_size": 64.2, "mean_absolute_difference_in_changes_between_members_as_percent_of_their_mean_size": 6.5}, "r²SCAN against HSE06": {"on_each_member's_sign": {"agree": 2, "disagree": 0}, "on_each_pair's_order": {"agree": 1, "disagree": 0}, "mean_difference": -0.99, "mean_absolute_difference_as_percent_of_the_mean_size": 51.7, "mean_absolute_difference_in_changes_between_members_as_percent_of_their_mean_size": 1.6}}}]}